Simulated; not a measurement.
{"formula": "CrSnO4", "space_group": "I-4m2", "property": "magnetic ordering temperature, exchange couplings and magnons", "method": {"name": "r²SCAN linear response, with a classical Monte Carlo", "program": "The DFT code and UppASD 6.0.2", "known_error": "For each of ten metals of 3d elements in our tests, it gave too high an ordering temperature, by a factor of up to two, and for SrFeO₃ by four."}, "notes": ["These values belong to the calculated collinear order, which may well not be the real one, and another order would have others.", "The spins are turned slightly, with all the electrons free to relax, and the energy is mapped on E = −Σ J e·e over pairs of unit vectors, so a positive J favours parallel spins.", "The response is on a k-mesh of 1,176 points, with 72 empty bands and a smearing of 0.1 eV.", "The response leaves out the U with which the crystal was relaxed.", "The model leaves out anisotropy, which can hold a collinear order against a small gain.", "The Curie–Weiss temperature is much rougher than an ordering temperature, and can have the wrong sign where couplings compete.", "A coupling's neighbours are the number of such pairs that an atom of its first site has, on average.", "An element's sites are numbered as they come in the structure.", "The values leave out spin–orbit coupling.", "The remaining notes are on the crystal's structure and ground state.", "r²SCAN+U can choose the wrong magnetic order, or give one to a crystal that really has none."], "caution": "Some of these results are doubtful; see the notes after them.", "values": {"curie_temperature_K": null, "mean_field_temperature_K": 646, "curie_weiss_temperature_K": 643, "model_keeps_the_order": false, "magnon_bandwidth_meV": null, "mean_spins_with_what_they_induce_μB": {"Cr": 1.99}, "chief_couplings": [{"pair": "Cr–Cr", "distance_Å": 3.8, "neighbours": 4, "J_meV": 35.7}, {"pair": "Cr–Cr", "distance_Å": 5.37, "neighbours": 4, "J_meV": 5.4}, {"pair": "Cr–Cr", "distance_Å": 5.7, "neighbours": 8, "J_meV": -0.1}, {"pair": "Cr–Cr", "distance_Å": 7.6, "neighbours": 4, "J_meV": 0.47}]}, "structure": {"cell": {"a": 3.8, "c": 10.064}, "sites": [["Cr", "2a", 0, 0, 0], ["Sn", "2c", 0, 0.5, 0.25], ["O", "4e", 0, 0, 0.1927], ["O", "4f", 0, 0.5, 0.035]], "relaxed_in": "r²SCAN+U (U = 1 eV on Cr)", "starting_structure": "a calculated one from the Alexandria database"}, "ground_state": {"method": "r²SCAN+U", "program": "dft", "energy_above_hull_meV_per_atom": 162, "magnetic_order": "ferromagnetic", "kind_of_order_is_decided_in_this_method": false}, "notes_on_the_results": {"notes": ["An oxide or a halide without a gap is often a false metal, whose couplings can be far from the real crystal's.", "In this calculation it is a metal. The moment on O2 (0.13 μB) counts as induced, and not as a spin.", "All of one atom's couplings add up to: Cr +166 meV. The model fades them out between 7 and 14 Å, and each sum is of the faded ones, though the chief couplings are given whole.", "Cooled in UppASD, the model ends in another collinear order, 0.48 meV per spin below this order. That gain is 0.6% of the cooled state's energy. In that state the Cr–Cr pairs at 5.70 Å that are parallel in this order have a mean cosine of −1.00, and the Cr–Cr pairs at 7.84 Å that are parallel in this order have a mean cosine of −1.00.", "In a classical Monte Carlo (UppASD) the cooled state orders at 345 K, against 646 K in mean field. Since that state isn't the collinear order that was calculated, only the mean-field figure, which is nearly the same for both, is given as a value. In one direction its order has next to no stiffness, since its layers or chains are hardly coupled or since couplings cancel, and a lone layer or chain of such spins never quite orders. So the Monte Carlo's figure is only an estimate: the temperature at which the order spreads across the finite sample that was simulated, or across one of its layers. Whether and where the real crystal orders would depend on its anisotropy and on quantum fluctuations, which are left out.", "The remaining notes are on the crystal's structure and ground state.", "Another structure of this formula, one from Alexandria in space group P2_1/c, lies 93 meV per atom below the crystal.", "The magnetic order is undecided, since the lowest states are too close to rank with confidence.", "The Cr ions lie on a symmetry axis and, by a rough count from the net moment, may have their d level partly filled, and no run started from a Jahn–Teller distortion that alternates from ion to ion. So r²SCAN+U could have missed a gap that needs such a distortion, or an order of the orbitals or charges.", "The crystal comes out as a metal with its U, which suits insulators: a U favours moments, and an order of charges or orbitals that would open a gap can be missed."]}, "run_times": {"this_property": ["r²SCAN single point (6 atoms, 200 k-points, spin-polarised, light settings): 15 s on 4 vCPUs (Intel Xeon).", "r²SCAN single point with exchange couplings (6 atoms, 1,176 k-points, spin-polarised): 4.1 min on 16 vCPUs (Intel Xeon).", "UppASD, classical Heisenberg Monte Carlo temperature scan with the model's ground state (1 spin and 75 couplings per cell, supercells of some thousands of spins): 41 s on 16 vCPUs (Intel Xeon).", "Together these used 77 vCPU-minutes."]}}